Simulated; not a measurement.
{"formula": "Ni5O8", "space_group": "C2/m", "property": "surface energy and band edges", "of": {"face": "(0 0 1)", "terminations": ["2 O, with Ni at 0.40 Å beneath it as cut", "O, with O at 0.19 Å and 2 Ni at 0.69 Å beneath it as cut"]}, "method": {"name": "r²SCAN+U (U = 2.4 eV on Ni) on a slab, with HSE06 for the band edges that are marked so", "program": "dft"}, "notes": ["The cut breaks 15.4 Ni–O (1.84 to 1.92 Å) bonds per nm², for the two new faces together.", "The slab's two sides differ, so its energy and stress are their means, and any pair of numbers is in the order of the terminations.", "With a U, the d or f electrons at a face may have several states, and no other was sought.", "The slab is bare and stoichiometric. A learned potential (PET-OMat) chose its cut and starting positions, from which r²SCAN+U relaxed it, with its middle held.", "The remaining notes are on the crystal's structure and ground state.", "In our tests on oxides of divalent Mn or Ni, the gap in r²SCAN with a U was mostly too narrow, by up to 1.8 eV.", "r²SCAN+U can choose the wrong magnetic order, or give one to a crystal that really has none."], "caution": "Some of these results are doubtful; see the notes after them.", "structure": {"cell": {"a": 9.289, "b": 5.593, "c": 4.775, "beta": 97.27}, "sites": [["Ni", "2a", 0, 0, 0], ["Ni", "4h", 0, 0.252, 0.5], ["Ni", "4i", 0.2908, 0, 0.9365], ["O", "4i", 0.1033, 0, 0.3541], ["O", "4i", 0.3897, 0, 0.6068], ["O", "8j", 0.1165, 0.2285, 0.8512]], "relaxed_in": "r²SCAN+U (U = 2.4 eV on Ni)", "starting_structure": "a guess, made by putting other elements into another crystal's structure, and relaxing or resizing it with learned potentials", "slab": {"atoms": 65, "thickness_A": 23.7, "surface_cell": {"a": 5.42, "b": 5.42, "gamma": 117.9}}}, "values": {"mean_surface_energy_J_per_m2": null, "ionisation_energy_eV": null, "electron_affinity_eV": null}, "ground_state": {"method": "r²SCAN+U", "program": "dft", "energy_above_hull_meV_per_atom": 83, "magnetic_order": "antiferromagnetic"}, "notes_on_the_results": {"notes": ["The slab, or the cell that it's set against, may not have kept the crystal's state of spins and orbitals, since the slab has under a quarter of that cell's gap. So its figures are unreliable, and none is given as a value."], "on_the_method": {"known_error": "None applies, since it gives no value."}}, "run_times": {"this_property": ["The learned potential PET-OMat, first guess at the structure, which DFT may not use (13 atoms): 10 s on 4 vCPUs (AMD EPYC).", "The learned potential PET-OMat, screening and relaxations of candidate slabs, 4 runs: from 71 s (at most 188 atoms, 1 face) to 3.6 min (at most 96 atoms, 12 faces) on 16 vCPUs (Intel Xeon), summing to 8.2 min.", "r²SCAN+U relaxation in a fixed cell, 10 runs (spin-polarised, cell with vacuum): from 49 s (39 atoms, 9 k-points, 5 steps) to 17 min (130 atoms, 15 k-points, 7 steps) on 16 vCPUs (AMD EPYC), summing to 38 min.", "r²SCAN+U relaxation in a fixed cell (130 atoms, 28 k-points, spin-polarised, cell with vacuum, 7 steps): 18 min on 32 vCPUs (AMD EPYC).", "r²SCAN+U single point, 23 runs (spin-polarised): from 24 s (13 atoms, 288 k-points) to 9.5 min (130 atoms, 12 k-points, cell with vacuum) on 16 vCPUs (AMD EPYC), summing to 59 min.", "r²SCAN+U single point, 3 runs (13 atoms, spin-polarised): from 28 s (96 k-points) to 54 s (120 k-points) on 4 vCPUs (AMD EPYC), summing to 2.1 min.", "r²SCAN+U single point, 2 runs (spin-polarised, cell with vacuum): 5.1 min (65 atoms, 100 k-points) and 24 min (130 atoms, 60 k-points) on 32 vCPUs (AMD EPYC).", "r²SCAN+U single point with band energies, 4 runs (65 atoms, spin-polarised, cell with vacuum): from 3.8 min (36 k-points, bands at 24 k-points) to 8.9 min (36 k-points, bands at 38 k-points) on 16 vCPUs (AMD EPYC), summing to 24 min.", "r²SCAN+U single point with band energies (13 atoms, 60 k-points, bands at 1 k-point, spin-polarised): 22 s on 4 vCPUs (AMD EPYC).", "r²SCAN+U single point with band energies (130 atoms, 60 k-points, bands at 22 k-points, spin-polarised, cell with vacuum): 28 min on 32 vCPUs (AMD EPYC).", "HSE06 single point with band energies (13 atoms, 60 k-points, bands at 7 k-points, spin-polarised): 83 s on 16 vCPUs (AMD EPYC).", "HSE06 single point, 4 runs (39 atoms, spin-polarised, cell with vacuum): from 27 min (9 k-points) to 54 min (12 k-points) on 16 vCPUs (AMD EPYC), summing to 2.9 h.", "HSE06 single point, with its SCF unconverged (78 atoms, 12 k-points, spin-polarised, cell with vacuum): 23 min on 32 vCPUs (AMD EPYC).", "HSE06 single point, unfinished (78 atoms, 12 k-points, spin-polarised, cell with vacuum): 10 h on 32 vCPUs (AMD EPYC).", "Together these used 453 vCPU-hours.", "These runs were for 5 cuts of its faces together."]}}